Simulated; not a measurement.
{"formula": "Cs2HgCl4", "space_group": "Pnma", "property": "relaxed structure and ground state", "method": {"name": "r²SCAN", "program": "dft", "spin_orbit_shift_from": {"band gap": "r²SCAN+SOC", "formation energy": "r²SCAN+SOC"}, "in_general": "The crystal is relaxed with density functional theory in a plane-wave PAW code, using r²SCAN, a meta-GGA functional, with spin. DFT starts from a learned potential's guess (PET-MAD or PET-OMat) where that lies near the starting structure, and from the starting structure too where the guess goes far. A few collinear magnetic orders are tried wherever a moment survives, and the relaxation keeps the starting symmetry unless such an order lowers it. All this is at 0 K, for perfectly ordered crystals, without zero-point energy, spin–orbit coupling, a Hubbard U or long-range dispersion forces."}, "values": {"volume_Å3_per_atom": 36.67, "density_g_per_cm3": 3.93, "formation_energy_eV_per_atom": -1.674, "cohesive_energy_eV_per_atom": 2.68, "band_gap_eV": 3.44, "least_direct_gap_eV": 3.44, "formation_energy_with_spin_orbit_eV_per_atom": -1.675, "band_gap_with_spin_orbit_eV": 3.43, "magnetic_order": "none"}, "structure": {"cell": {"a": 9.942, "b": 7.556, "c": 13.669}, "sites": [["Cs", "4c", 0.0168, 0.25, 0.1776], ["Cs", "4c", 0.385, 0.25, 0.925], ["Hg", "4c", 0.2884, 0.25, 0.5749], ["Cl", "4c", 0.0352, 0.25, 0.9149], ["Cl", "4c", 0.1798, 0.25, 0.4063], ["Cl", "8d", 0.1745, 0.5129, 0.6512]], "relaxed_in": "r²SCAN", "starting_structure": "a calculated one from the Materials Project", "before_relaxation": {"space_group": "Pnma", "cell": {"a": 9.948, "b": 7.573, "c": 13.672}, "sites": [["Cs", "4c", 0.0157, 0.25, 0.1773], ["Cs", "4c", 0.3851, 0.25, 0.9252], ["Hg", "4c", 0.2881, 0.25, 0.5756], ["Cl", "4c", 0.0354, 0.25, 0.9144], ["Cl", "4c", 0.1788, 0.25, 0.4069], ["Cl", "8d", 0.1754, 0.5139, 0.6519]]}}, "notes_on_the_results": {"notes": ["Relaxed Cs₂HgCl₄: space group Pnma, 28 atoms in the primitive cell, 36.67 Å³ per atom, 3.93 g/cm³", "Neighbours: Cs1 has 9 Cl at 3.51 to 4.02 Å. Cs2 has 8 Cl at 3.48 to 3.84 Å. Hg has 4 Cl (1 at 2.46, 2 at 2.51 and 1 at 2.55 Å) [HgCl₄ tetrahedron, angles 101 to 118°]. Cl1 has 1 Hg at 2.46 Å and 4 Cs (1 at 3.48, 1 at 3.59 and 2 at 4.02 Å). Cl2 has 1 Hg at 2.55 Å and 5 Cs at 3.52 to 3.84 Å. Cl3 has 1 Hg at 2.51 Å and 4 Cs at 3.51 to 3.65 Å.", "Formation energy: −1.674 eV per atom, from bcc Cs (space group Im-3m), solid Hg (space group R-3m) and Cl₂ molecules.", "Magnetism: no moments survive from a start with parallel spins.", "Band gap (r²SCAN): 3.44 eV, direct, at Γ.", "Band gap in r²SCAN, with spin–orbit coupling: 3.43 eV, against 3.44 eV without it. With it the gap is direct, or nearly so.", "In r²SCAN the coupling lowers the formation energy by 0.001 eV per atom, to −1.675."]}, "run_times": {"this_calculation": ["The learned potential PET-MAD, first guess at the structure, which DFT may not use (28 atoms): 12 s on 4 vCPUs (AMD EPYC).", "r²SCAN single point, 2 runs (28 atoms): 31 s (8 k-points) and 66 s (12 k-points, spin-polarised) on 4 vCPUs (Intel Xeon).", "r²SCAN relaxation, 2 runs (28 atoms): 16 s (12 k-points, 7 steps) and 17 s (54 k-points, 2 steps) on 16 vCPUs (AMD EPYC).", "r²SCAN single point with band energies (28 atoms, 12 k-points, bands at 28 k-points): 51 s on 16 vCPUs (Intel Xeon).", "r²SCAN single point with band energies (28 atoms, 12 k-points, bands at 4 k-points): 49 s on 4 vCPUs (Intel Xeon).", "r²SCAN+SOC single point with band energies (28 atoms, 8 k-points, bands at 11 k-points): 39 s on 16 vCPUs (AMD EPYC).", "Together these used 43 vCPU-minutes."]}}